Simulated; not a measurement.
{"series": "TiCpCl3* + AlCl2* → TiCpCl2* + AlCl3* (Cp is cyclopentadienyl, C5H5), on the clean faces of conductors", "what_changes": "the face", "about": "These values are gathered from the members' own records, and the series may have further members that aren't given here. A pair of members is compared in the methods that have both. The methods disagree on it if two put it in opposite orders, each by more than any stated margin, and it's otherwise too close to tell if one is within that margin. Signs are counted likewise. A percentage is null where the mean size is within the margin. Agreement between methods doesn't show that they're right.", "quantities": [{"quantity": "the reaction's energy, in eV", "methods_and_checks": ["Plane-wave PAW DFT. rev-vdW-DF2 made the structures and vibrations, from starts that learned potentials proposed, and r²SCAN+rVV10, optB88-vdW and RPBE are single points on those structures. optB88-vdW is close kin to rev-vdW-DF2, so their agreement shows little, and RPBE has no dispersion, so it binds large fragments too weakly. A star marks what is adsorbed. Each fragment is alone in its cell on a clean face, where a film that grows is crowded and rough. Energies are electronic, with no zero-point energy unless they say so. Against 9 binding energies of H, O and small molecules on Ru, Rh and Ir, derived from measurements, the mean absolute error was 0.33 eV (29% of the mean size) in rev-vdW-DF2, 0.49 (43%) in r²SCAN+rVV10, 0.33 (29%) in optB88-vdW and 0.29 (25%) in RPBE. In rev-vdW-DF2, all of them were too strong. RPBE's error is mostly that of NH₃ and two alkanes, which it binds too weakly or not at all. In rev-vdW-DF2, 7 differences between them of over 0.2 eV (0.61 on average) were 25% off, and 100% had the right sign. So rev-vdW-DF2 missed our pass mark (0.2 eV and 25%, with differences under 50% off and 85% right in sign). Trends between faces are barely tested. No measured case had a halogen, a precursor or a large ligand, or was on Mo or a compound. In all 26 whole reactions that were checked against tabulated enthalpies (of metal halides, carbonyls and RuO₄), all four methods put the way from the gaseous precursor to the film too far uphill, by a mean 1.6 to 1.9 eV a molecule (47% to 57% of the mean size). Their spread doesn't show this error, and how it's shared among the steps is unknown."], "members": [{"member": "Al₃Ti(110)", "note": "TiCpCl3* is taken as it lands from the gas, with no full bond from its Ti to the slab. A form with one may be much lower, and may be the one in which it lands on another face. TiCpCl3* has a moment in r²SCAN+rVV10 that differs from rev-vdW-DF2's by over 2 μB, so that energy may include the slab's own magnetism. TiCpCl2* has a moment in r²SCAN+rVV10 that differs from rev-vdW-DF2's by over 2 μB, so that energy may include the slab's own magnetism.", "rev-vdW-DF2": -1.07, "r²SCAN+rVV10": -1.11, "optB88-vdW": -0.97, "RPBE": -0.57}, {"member": "γ-TiAl(110)", "note": "TiCpCl3* is taken as it lands from the gas, with no full bond from its Ti to the slab. A form with one may be much lower, and may be the one in which it lands on another face. TiCpCl3* has a moment, but r²SCAN+rVV10 would make the whole slab a magnet. So that method ran without spin, and its energy includes rev-vdW-DF2's change with spin, of -0.10 eV. TiCpCl3* has a moment in RPBE that differs from rev-vdW-DF2's by over 2 μB, so that energy may include the slab's own magnetism. TiCpCl2* has a moment, but r²SCAN+rVV10 would make the whole slab a magnet. So that method ran without spin, and its energy includes rev-vdW-DF2's change with spin, of -0.02 eV. TiCpCl2* has a moment in RPBE that differs from rev-vdW-DF2's by over 2 μB, so that energy may include the slab's own magnetism.", "rev-vdW-DF2": -1.02, "r²SCAN+rVV10": -1.12, "optB88-vdW": -0.93, "RPBE": -0.5}], "agreement": {"margin": 0.05, "all methods but RPBE": {"on_each_member's_sign": {"agree": 2, "disagree": 0}, "on_each_pair's_order": {"agree": 0, "disagree": 0, "too_close_to_tell": 1}}, "all methods": {"on_each_member's_sign": {"agree": 2, "disagree": 0}, "on_each_pair's_order": {"agree": 0, "disagree": 0, "too_close_to_tell": 1}}, "r²SCAN+rVV10 against rev-vdW-DF2": {"on_each_member's_sign": {"agree": 2, "disagree": 0}, "on_each_pair's_order": {"agree": 0, "disagree": 0, "too_close_to_tell": 1}, "mean_difference": -0.07, "mean_absolute_difference_as_percent_of_the_mean_size": 6.7, "mean_absolute_difference_in_changes_between_members_as_percent_of_their_mean_size": 120.0}, "optB88-vdW against rev-vdW-DF2": {"on_each_member's_sign": {"agree": 2, "disagree": 0}, "on_each_pair's_order": {"agree": 0, "disagree": 0, "too_close_to_tell": 1}, "mean_difference": 0.095, "mean_absolute_difference_as_percent_of_the_mean_size": 9.1, "mean_absolute_difference_in_changes_between_members_as_percent_of_their_mean_size": 20.0}, "RPBE against rev-vdW-DF2": {"on_each_member's_sign": {"agree": 2, "disagree": 0}, "on_each_pair's_order": {"agree": 0, "disagree": 0, "too_close_to_tell": 1}, "mean_difference": 0.51, "mean_absolute_difference_as_percent_of_the_mean_size": 48.8, "mean_absolute_difference_in_changes_between_members_as_percent_of_their_mean_size": 40.0}}}, {"quantity": "the barrier, as the rise from the reactants to the highest of them, the top and the products, in eV", "methods_and_checks": ["Plane-wave PAW DFT. rev-vdW-DF2 made the structures and vibrations, from starts that learned potentials proposed, and r²SCAN+rVV10, optB88-vdW and RPBE are single points on those structures. optB88-vdW is close kin to rev-vdW-DF2, so their agreement shows little, and RPBE has no dispersion, so it binds large fragments too weakly. A star marks what is adsorbed. Each fragment is alone in its cell on a clean face, where a film that grows is crowded and rough. Energies are electronic, with no zero-point energy unless they say so. Against 15 barriers of small molecules on Ru, Rh, Ir and NiAl, derived from measurements (three are those of functionals that match molecular beams, one of them RPBE), the mean absolute error was 0.41 eV (46% of the mean size) in rev-vdW-DF2, 0.50 (55%) in r²SCAN+rVV10, 0.35 (39%) in optB88-vdW and 0.16 (18%) in RPBE. On average rev-vdW-DF2 put the 7 from the gas 0.56 eV (77%) too low, the 5 splittings on the surface 0.29 eV (31%) too low and the 3 recombinations 0.28 eV (22%) too high. In rev-vdW-DF2, 29 differences between them of over 0.2 eV (0.87 on average) were 58% off, and 86% had the right sign. So rev-vdW-DF2 missed our pass mark (0.2 eV and 25%, with differences under 50% off and 85% right in sign). RPBE met it. Trends between faces are barely tested. No measured case had a halogen, a precursor or a large ligand, or was on Mo or a silicide. In all 26 whole reactions that were checked against tabulated enthalpies (of metal halides, carbonyls and RuO₄), all four methods put the way from the gaseous precursor to the film too far uphill, by a mean 1.6 to 1.9 eV a molecule (47% to 57% of the mean size). Their spread doesn't show this error, and how it's shared among the steps is unknown."], "members": [{"member": "Al₃Ti(110)", "note": "On the lowest proposed path DFT couldn't converge this step's saddle, so the barrier is only an estimate, which may be too high or too low. TiCpCl3* is taken as it lands from the gas, with no full bond from its Ti to the slab. A form with one may be much lower, and may be the one in which it lands on another face. TiCpCl3* has a moment in r²SCAN+rVV10 that differs from rev-vdW-DF2's by over 2 μB, so that energy may include the slab's own magnetism. TiCpCl2* has a moment in r²SCAN+rVV10 that differs from rev-vdW-DF2's by over 2 μB, so that energy may include the slab's own magnetism. The top has a moment in r²SCAN+rVV10 that differs from rev-vdW-DF2's by over 2 μB, so that energy may include the slab's own magnetism. ", "rev-vdW-DF2": 0.13, "r²SCAN+rVV10": 0.09, "optB88-vdW": 0.11, "RPBE": 0.35}, {"member": "γ-TiAl(110)", "note": "TiCpCl3* is taken as it lands from the gas, with no full bond from its Ti to the slab. A form with one may be much lower, and may be the one in which it lands on another face. TiCpCl3* has a moment, but r²SCAN+rVV10 would make the whole slab a magnet. So that method ran without spin, and its energy includes rev-vdW-DF2's change with spin, of -0.10 eV. TiCpCl3* has a moment in RPBE that differs from rev-vdW-DF2's by over 2 μB, so that energy may include the slab's own magnetism. TiCpCl2* has a moment, but r²SCAN+rVV10 would make the whole slab a magnet. So that method ran without spin, and its energy includes rev-vdW-DF2's change with spin, of -0.02 eV. TiCpCl2* has a moment in RPBE that differs from rev-vdW-DF2's by over 2 μB, so that energy may include the slab's own magnetism. The top has a moment, but r²SCAN+rVV10 would make the whole slab a magnet. So that method ran without spin, and its energy includes rev-vdW-DF2's change with spin, of -0.05 eV. The top has a moment in RPBE that differs from rev-vdW-DF2's by over 2 μB, so that energy may include the slab's own magnetism. The top had the program's warning on its electronic state: unconfirmed state. The minimum just before the top, with the reactants side by side, lies 0.13 eV below them apart, so the barrier from there is that much higher.", "rev-vdW-DF2": 0.13, "r²SCAN+rVV10": 0.14, "optB88-vdW": 0.11, "RPBE": 0.33}], "agreement": {"margin": 0.05, "all methods but RPBE": {"on_each_member's_sign": {"agree": 2, "disagree": 0}, "on_each_pair's_order": {"agree": 0, "disagree": 0, "too_close_to_tell": 1}}, "all methods": {"on_each_member's_sign": {"agree": 2, "disagree": 0}, "on_each_pair's_order": {"agree": 0, "disagree": 0, "too_close_to_tell": 1}}, "r²SCAN+rVV10 against rev-vdW-DF2": {"on_each_member's_sign": {"agree": 2, "disagree": 0}, "on_each_pair's_order": {"agree": 0, "disagree": 0, "too_close_to_tell": 1}, "mean_difference": -0.015, "mean_absolute_difference_as_percent_of_the_mean_size": 19.2, "mean_absolute_difference_in_changes_between_members_as_percent_of_their_mean_size": null}, "optB88-vdW against rev-vdW-DF2": {"on_each_member's_sign": {"agree": 2, "disagree": 0}, "on_each_pair's_order": {"agree": 0, "disagree": 0, "too_close_to_tell": 1}, "mean_difference": -0.02, "mean_absolute_difference_as_percent_of_the_mean_size": 15.4, "mean_absolute_difference_in_changes_between_members_as_percent_of_their_mean_size": null}, "RPBE against rev-vdW-DF2": {"on_each_member's_sign": {"agree": 2, "disagree": 0}, "on_each_pair's_order": {"agree": 0, "disagree": 0, "too_close_to_tell": 1}, "mean_difference": 0.21, "mean_absolute_difference_as_percent_of_the_mean_size": 161.5, "mean_absolute_difference_in_changes_between_members_as_percent_of_their_mean_size": null}}}]}